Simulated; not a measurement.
{"formula": "Mn2P2S7", "space_group": "C2", "property": "Bader charges", "method": {"name": "r²SCAN, with Bader's analysis of the density", "program": "our DFT code", "known_error": "In our tests on over 100 crystals, our DFT code's and VASP's mean charges of an element differed by 0.01 e in the median, and by about 0.3 e at most, in perchlorates, where our DFT code's match a calculation with all the electrons."}, "notes": ["Sites are numbered by element in the order of the structure's list, and are given only where an element's atoms differ by 0.05 e or more.", "A Bader charge is not an oxidation state: in a salt it's usually smaller, and in an alloy it also counts how the atoms share the space.", "Our own script averages the atoms' charges, and gives any maximum of the density on a bond between two like atoms of a non-metal or metalloid to those atoms.", "The remaining notes are on the crystal's structure and ground state.", "r²SCAN can choose the wrong magnetic order, or give one to a crystal that really has none."], "caution": "The crystal's structure or ground state is in some doubt; see the notes after the results.", "structure": {"cell": {"a": 10.71, "b": 5.809, "c": 8.414, "beta": 106.9}, "sites": [["Mn", "4c", 0.1974, 0, 0.6495], ["P", "4c", 0.0842, 0.97, 0.2063], ["S", "2a", 0, 0.1929, 0], ["S", "4c", 0.0414, 0.7604, 0.7294], ["S", "4c", 0.1407, 0.2232, 0.3898], ["S", "4c", 0.2306, 0.8027, 0.1524]], "relaxed_in": "r²SCAN", "starting_structure": "a calculated one from the Open Quantum Materials Database"}, "values": {"mean_charges_e": {"Mn": 1.25, "P": 1.58, "S": -0.81}, "charges_of_unlike_sites_e": {"S1": -0.53, "S2": -0.85, "S3": -0.89, "S4": -0.83}, "mean_basin_volumes_Å3": {"Mn": 14.0, "P": 10.3, "S": 28.8}}, "ground_state": {"method": "r²SCAN", "program": "our DFT code", "energy_above_hull_meV_per_atom": 54, "magnetic_order": "antiferromagnetic"}, "notes_on_the_results": {"notes": ["The remaining notes are on the crystal's structure and ground state.", "Without a U, the gap in r²SCAN of a compound with moments on an open d shell can be several times too narrow."]}, "run_times": {"this_property": ["Our DFT code, r²SCAN single point with Bader charges (22 atoms, 100 k-points, spin-polarised): 57 s on 16 vCPUs (AMD EPYC)."]}}